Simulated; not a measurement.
{"material": "amorphous Al₂O₃", "defect": "H in place of O", "method": "These results are calculated by density functional theory, in the hybrid HSE06 unless a key names another functional. The film is modelled by 6 periodic cells, with no surface, which were chosen from 8 for a low energy and a wide gap. First the learned potential PET-MAD-S 1.6 quenched them from the melt at about 60 K/ps, with springs to keep hot anions from pairing. r²SCAN then aged each by keeping whichever of over 100 local disturbances lowered it, and r²SCAN+rVV10 relaxed it to zero stress. Plain r²SCAN then relaxed its atoms once more. Each site is a random O atom of a cell. The film only relaxes about the defect, and isn't melted or annealed with it, so an impurity that was there during growth may be bonded otherwise. Our plane-wave PAW DFT code relaxed each charge at fixed volume and spin, first in r²SCAN (500 eV) from distorted starts and from the neighbouring charges' structures, and then in HSE06 (450 eV) from the best of those, at the k-point (¼, ¼, ¼), with Γ too for the band edges. Spin–orbit coupling and zero-point motion are left out. Charged cells have Kumagai and Oba's correction, and vertical levels that of Gake et al., both in our own code, with the film's dielectric constants from perturbation theory in r²SCAN, at Γ in one to three of its cells.", "known_error": "In our tests, mostly on vacancies, H and main-group guests in oxides and nitrides, a site's thermodynamic level in HSE06 moved by 0.05 eV in VASP at the same structures (root mean square), by 0.2 in a cell four times as large, and by 0.2 with 60% more starts, which moved a mean of six sites by 0.1. Most hardly moved, and a few by 1 eV or more. Those starts moved HSE06's vertical levels by 0.4 eV, and formation energies in both HSE06 and r²SCAN by 0.2, apart from two sites in Si₃N₄. Where we compared them, HSE06's gaps of such cells lay from about 1.5 eV under measured ones (SiO₂ and AlN) to about 1 over (Nb₂O₅), so whether a level near an edge is in a real film's gap isn't settled.", "check_against_measurements": "In HSE06, eleven vertical levels in amorphous oxides were 0.9 eV from measured absorption, photoemission and detrapping energies (root mean square), which misses our bar of 0.6, though an absorption also has the attraction that these leave out. The error in a change was 1.2 eV, against 2.1 for predicting none. HSE06's thermodynamic levels in two silicate glasses failed against redox potentials in melts: under 80% of pairs were in order, and changes were worse than predicting none. A melt compensates each charge and these cells don't, and the errors follow the defect's charge, by about 1 eV for each unit.", "definitions": "A level is the Fermi level at which two relaxed charges are equal in energy, whatever barrier lies between them. A vertical level keeps the atoms of its first charge, and has no attraction between electron and hole. Each method's edges are its own highest filled and lowest empty levels of the same cell with nothing added. They can be tail states, and they and the film's own traps can lie on the miscoordinated atoms that a fast quench leaves. U is the level at which a charge gains an electron less that at which it loses one. It is given only at sites where every carrier is on or beside the defect, so its mean needn't be the difference of the mean levels. A carrier counts as spread if under about half of it lies in a sphere of 15 atoms' volume. So small a cell can't hold a shallow, hydrogen-like state. A state with no unpaired electron is spin-restricted. Each method has its own state of each charge, which is the lowest that it found, except that one with a spread carrier has to be 0.7 eV lower to count, and one with a carrier trapped elsewhere 0.5 eV. Charges that weren't tried can be lower, as the film itself can trap further carriers. A bond is any contact within 0.45 Å of the covalent radii's sum that no third atom bridges at over 80°. Formation energies have the Fermi level at the method's own valence edge, and exchange atoms with H₂ molecules and O₂ molecules. They leave out what the glass itself gained, where undoing the defect shows a gain. An atom's spin or share is that in its Voronoi cell.", "charges_tried": ["+1", "0", "−1"], "site": "5 of 6", "place_angstrom": [4.6, 7.49, 7.51], "bonds_of_the_O_that_was_there_in_r2scan": "Al at 1.75, Al at 1.80, Al at 1.87 Å", "the_host_cells_atoms_by_number_of_bonds_in_r2scan": {"Al": {"4": 24, "5": 18, "6": 2}, "O": {"2": 4, "3": 58, "4": 4}}, "structure_before_relaxing_made_from_the_r2scan_host": {"lattice_angstrom": [[10.76, 0.053, -0.124], [0.053, 10.451, 0.085], [-0.123, 0.085, 10.452]], "positions_angstrom": {"Al1": [5.57, 2.21, 2.63], "Al2": [6.56, 7.58, 10.44], "Al3": [8.26, 2.24, 7.97], "Al4": [1.29, 0.27, 4.81], "Al5": [3.82, 8.8, 1.04], "Al6": [1.55, 2.89, 6.32], "Al7": [9.18, 9.46, 0.87], "Al8": [4.74, 8.93, 8.48], "Al9": [1.46, 7.59, 5.53], "Al10": [5.71, 5.03, 8.74], "Al11": [4.79, 2.95, 6.31], "Al12": [0.52, 2.79, 3.82], "Al13": [7.01, 4.79, 1.19], "Al14": [9.42, 7.19, 7.05], "Al15": [5.37, 8.27, 4.06], "Al16": [2.75, 3.85, 2.06], "Al17": [10.48, 10.25, 8.64], "Al18": [10.44, 5.08, 5.86], "Al19": [2.83, 6.94, 2.74], "Al20": [4.54, 10.47, 5.92], "Al21": [7.46, 10.22, 8.78], "Al22": [10.41, 4.63, 1.31], "Al23": [8.62, 9.51, 6.16], "Al24": [3.4, 6.16, 10.21], "Al25": [3.14, 4.82, 4.74], "Al26": [3.12, 3.59, 9.37], "Al27": [5.78, 2.25, 10.0], "Al28": [2.93, 1.21, 8.31], "Al29": [8.92, 5.18, 9.27], "Al30": [6.13, 7.31, 6.44], "Al31": [8.54, 0.95, 3.16], "Al32": [6.01, 5.14, 3.85], "Al33": [3.06, 6.56, 7.48], "Al34": [6.32, 10.14, 1.97], "Al35": [1.05, 0.19, 1.58], "Al36": [1.97, 8.87, 8.66], "Al37": [7.49, 4.44, 6.65], "Al38": [0.41, 7.01, 9.93], "Al39": [7.26, 1.35, 5.45], "Al40": [3.32, 0.72, 3.01], "Al41": [8.61, 3.69, 3.66], "Al42": [7.81, 7.52, 2.64], "Al43": [0.09, 2.44, 9.64], "Al44": [0.0, 8.19, 3.4], "O45": [5.49, 1.46, 5.67], "O46": [1.37, 1.04, 3.14], "O47": [6.76, 8.82, 3.2], "O48": [6.01, 1.39, 1.1], "O49": [0.59, 1.65, 5.54], "O50": [2.71, 6.13, 5.79], "O51": [1.42, 7.17, 3.69], "O52": [3.29, 5.27, 3.04], "O53": [8.05, 2.66, 6.27], "O54": [7.42, 4.56, 4.71], "O55": [8.45, 0.11, 4.7], "O56": [7.04, 1.45, 9.08], "O57": [8.14, 3.91, 8.41], "O58": [0.55, 8.76, 9.71], "O59": [2.18, 8.19, 7.05], "O60": [5.66, 6.67, 4.78], "O61": [8.12, 8.06, 0.96], "O62": [2.06, 6.72, 9.09], "O63": [5.58, 8.93, 0.88], "O64": [3.78, 5.03, 8.49], "O65": [10.69, 9.37, 1.88], "O66": [9.83, 6.63, 8.74], "O67": [9.94, 9.14, 7.24], "O68": [5.09, 0.41, 3.1], "O69": [5.96, 3.98, 10.24], "O70": [1.73, 2.61, 9.02], "O71": [7.2, 2.04, 3.66], "O72": [0.63, 9.15, 4.82], "O73": [3.06, 0.19, 4.79], "O74": [3.69, 2.42, 2.53], "O75": [8.96, 9.92, 9.63], "O76": [0.31, 1.04, 0.32], "O77": [3.44, 9.02, 9.66], "O78": [9.87, 1.58, 8.32], "O79": [6.56, 5.89, 7.41], "O80": [1.49, 0.12, 8.21], "O81": [6.68, 6.2, 2.35], "O82": [2.82, 10.17, 1.64], "O83": [3.09, 4.43, 0.42], "O84": [3.17, 2.38, 6.88], "O85": [5.46, 9.03, 5.64], "O86": [3.96, 8.22, 3.06], "O87": [7.87, 7.94, 6.38], "O88": [8.11, 0.08, 1.75], "O89": [8.69, 4.37, 1.95], "O90": [10.12, 4.03, 10.1], "O91": [0.2, 6.18, 1.0], "O92": [7.58, 5.92, 10.23], "O93": [5.14, 6.53, 10.01], "O94": [4.21, 10.43, 7.67], "O95": [2.98, 7.2, 1.03], "O96": [8.94, 5.47, 6.64], "O97": [10.19, 4.22, 4.36], "O98": [4.72, 4.14, 5.0], "O99": [0.75, 4.2, 7.04], "O100": [7.59, 0.22, 7.0], "O101": [0.03, 6.78, 6.06], "O102": [9.26, 7.51, 3.5], "O103": [5.93, 3.94, 2.46], "O104": [5.82, 3.59, 7.51], "O105": [4.11, 2.1, 9.4], "O106": [0.99, 3.67, 2.22], "O107": [6.44, 8.82, 8.99], "O108": [2.01, 3.51, 4.68], "O109": [9.7, 2.19, 3.15], "H110": [4.6, 7.49, 7.51]}}, "gap_in_hse06_ev": 5.31, "gap_in_r2scan_ev": 4.22, "levels": [{"charges": "+1/0", "above_valence_edge_in_hse06_ev": 5.62, "below_conduction_edge_in_hse06_ev": -0.31, "above_valence_edge_in_r2scan_ev": 4.74, "notes_on_hse06": ["Here it lies above the conduction edge, so charge 0 is at best metastable.", "Here the spin changes on the atoms beside the H, and hardly on the H itself."]}, {"charges": "0/−1", "above_valence_edge_in_hse06_ev": 4.19, "below_conduction_edge_in_hse06_ev": 1.12, "above_valence_edge_in_r2scan_ev": 3.39, "notes_on_hse06": ["Here the spin changes on the atoms beside the H, and hardly on the H itself."]}, {"charges": "+1/−1", "above_valence_edge_in_hse06_ev": 4.9, "below_conduction_edge_in_hse06_ev": 0.41, "above_valence_edge_in_r2scan_ev": 4.06}], "vertical_levels": [{"from_charge": "0", "to_charge": "+1", "above_valence_edge_in_hse06_ev": 2.83, "below_conduction_edge_in_hse06_ev": 2.49}], "u_by_charge_in_hse06_ev": {"0": -1.43}, "states_in_hse06": [{"charge": "+1", "unpaired_electrons": 0, "lowest_of_the_charges_tried_at_fermi_levels": "below 4.90 eV", "formation_energy_in_hse06_ev": 1.16, "formation_energy_in_r2scan_ev": 2.21, "correction_included_in_hse06_ev": 0.13, "bonds_of_the_added_H": "Al at 1.63, Al at 1.76 Å", "unpaired_electrons_tried_in_either_method": [0], "starts": {"HSE06": 1, "r²SCAN": 12}, "largest_force_ev_per_angstrom": 0.024, "relaxed_positions_of_atoms_that_moved_over_0.15_angstrom": {"Al6": [1.6, 2.95, 6.5], "Al9": [1.59, 7.66, 5.45], "Al10": [6.09, 4.98, 8.89], "Al11": [4.83, 2.96, 6.48], "Al18": [10.54, 5.23, 5.72], "Al24": [3.31, 6.09, 10.02], "Al26": [3.06, 3.53, 9.22], "Al27": [5.63, 2.27, 9.92], "Al33": [2.19, 6.02, 7.42], "Al36": [1.91, 8.73, 8.67], "Al37": [7.66, 4.56, 6.51], "Al38": [0.26, 7.07, 10.05], "O53": [7.87, 2.74, 6.35], "O57": [7.98, 4.03, 8.42], "O59": [2.23, 7.98, 7.11], "O62": [1.75, 6.68, 9.14], "O64": [3.37, 5.06, 8.38], "O69": [5.99, 3.93, 10.41], "O70": [1.58, 2.69, 8.65], "O76": [0.46, 1.11, 0.27], "O77": [3.43, 8.87, 9.61], "O79": [6.5, 5.76, 7.25], "O91": [0.02, 6.18, 1.06], "O92": [7.45, 5.89, 10.13], "O93": [5.08, 6.5, 9.8], "O96": [9.12, 5.48, 6.67], "O98": [4.81, 4.15, 5.15], "O99": [1.04, 4.59, 6.95], "O104": [5.46, 3.45, 8.02], "O105": [3.88, 1.96, 9.52], "H110": [4.83, 7.56, 7.42]}}, {"charge": "0", "unpaired_electrons": 1, "carriers": "on or beside the defect", "formation_energy_in_hse06_ev": 6.78, "formation_energy_in_r2scan_ev": 6.95, "bonds_of_the_added_H": "Al at 1.68, Al at 1.78 Å", "atoms_with_most_spin": [{"atom": "Al30", "spin": 0.24, "from_the_added_atom_angstrom": 2.4, "bonds": "O at 1.78, O at 1.81, O at 1.86, O at 1.99 Å"}, {"atom": "Al8", "spin": 0.23, "from_the_added_atom_angstrom": 1.8, "bonds": "H at 1.78, O at 1.81, O at 1.81, O at 1.84 Å"}, {"atom": "H110", "spin": 0.15}], "other_minima": [{"uncorrected_energy_over_this_in_hse06_ev": -0.47, "unpaired_electrons": 1, "carriers": "some trapped elsewhere in the film"}], "unpaired_electrons_tried_in_either_method": [1], "starts": {"HSE06": 2, "r²SCAN": 17}, "largest_force_ev_per_angstrom": 0.037, "relaxed_positions_of_atoms_that_moved_over_0.15_angstrom": {"Al8": [4.83, 8.8, 8.33], "Al30": [6.26, 7.43, 6.4], "Al33": [2.83, 6.4, 7.54], "O62": [1.95, 6.56, 9.13], "O77": [3.52, 8.91, 9.57], "H110": [4.27, 7.22, 7.73]}}, {"charge": "−1", "unpaired_electrons": 0, "carriers": "on or beside the defect", "lowest_of_the_charges_tried_at_fermi_levels": "above 4.90 eV", "formation_energy_in_hse06_ev": 10.97, "formation_energy_in_r2scan_ev": 10.34, "correction_included_in_hse06_ev": 0.22, "bonds_of_the_added_H": "Al at 1.71, Al at 1.85 Å", "shortest_new_or_shortened_unbridged_contacts_between_the_films_cations": ["Al8–Al30 at 2.47 Å"], "other_minima": [{"uncorrected_energy_over_this_in_hse06_ev": -0.42, "unpaired_electrons": 0, "carriers": "some trapped elsewhere in the film"}], "unpaired_electrons_tried_in_either_method": [0, 2], "starts": {"HSE06": 2, "r²SCAN": 29}, "largest_force_ev_per_angstrom": 0.031, "relaxed_positions_of_atoms_that_moved_over_0.15_angstrom": {"Al2": [6.69, 7.45, 10.29], "Al4": [1.33, 0.2, 5.63], "Al5": [3.57, 9.23, 0.65], "Al6": [1.72, 2.96, 6.37], "Al8": [4.93, 8.51, 8.02], "Al9": [1.86, 7.63, 5.28], "Al11": [4.84, 2.98, 6.48], "Al14": [9.57, 7.22, 6.92], "Al15": [5.21, 8.26, 4.2], "Al17": [10.42, 10.11, 8.45], "Al18": [10.73, 5.22, 5.72], "Al19": [2.75, 7.05, 2.69], "Al23": [8.39, 9.43, 6.12], "Al25": [3.3, 4.78, 4.62], "Al28": [2.98, 1.07, 8.49], "Al30": [6.23, 7.09, 6.47], "Al32": [6.16, 5.14, 3.86], "Al33": [2.38, 6.01, 7.42], "Al34": [6.1, 10.22, 1.93], "Al35": [0.98, 0.27, 1.74], "Al36": [2.19, 9.02, 8.42], "Al37": [7.82, 4.42, 6.55], "Al40": [3.18, 0.83, 3.18], "Al41": [8.78, 3.72, 3.63], "Al42": [7.69, 7.65, 2.66], "Al44": [-0.06, 8.33, 3.54], "O46": [1.37, 1.23, 3.16], "O47": [6.4, 8.77, 3.04], "O49": [0.61, 1.81, 5.64], "O50": [2.77, 6.04, 5.65], "O51": [1.21, 7.13, 3.5], "O54": [7.61, 4.56, 4.68], "O57": [8.33, 3.89, 8.3], "O58": [0.65, 8.74, 9.35], "O59": [2.41, 7.92, 7.05], "O62": [1.89, 6.42, 9.14], "O63": [5.28, 9.24, 0.74], "O67": [9.85, 9.11, 7.07], "O68": [4.96, 0.52, 3.14], "O72": [0.85, 9.2, 4.87], "O73": [3.0, 0.34, 4.98], "O77": [2.74, 10.17, 9.73], "O79": [6.61, 5.56, 7.3], "O80": [1.42, 0.04, 7.48], "O82": [2.7, 10.09, 1.93], "O84": [3.23, 2.34, 7.01], "O85": [5.58, 9.23, 5.58], "O86": [3.51, 8.04, 3.91], "O87": [7.91, 7.78, 6.36], "O91": [0.1, 6.24, 0.88], "O93": [5.21, 6.44, 9.9], "O94": [4.18, 10.19, 7.67], "O95": [3.11, 7.44, 0.98], "O96": [9.22, 5.47, 6.5], "O97": [10.36, 4.23, 4.35], "O98": [4.85, 4.14, 5.1], "O99": [1.19, 4.53, 7.01], "O101": [0.29, 6.88, 6.01], "O102": [9.1, 7.86, 3.61], "O104": [5.72, 3.3, 7.91], "H110": [3.67, 8.15, 9.11]}}]}